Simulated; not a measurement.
{"formula": "Ac2CuMnO6", "space_group": "C2/m", "property": "relaxed structure and formation energy", "method": {"name": "r²SCAN+U (U = 1.7 eV on Mn)", "program": "dft", "known_error": "On oxides and halides with a U in our tests, it missed measured formation enthalpies by 0.03 eV per atom and volumes by 1% on average."}, "notes": ["A learned potential took the relaxation's first steps, and DFT finished it. No distortion of lower symmetry was looked for, except any that an order of spins or orbitals brings, so the crystal may be unstable against one.", "The values with spin–orbit coupling rest on a further run, with no atom moved and the spins started along c. All the others leave it out.", "The hull is built from a list of measured and predicted phases of these elements, in the same method. Most of those were relaxed by a learned potential and then loosely by DFT, which in a few left the potential's cell as it was.", "The energies of the metals with a U, and of O₂, F₂ and Cl₂, each have a shift that is fitted to measured formation enthalpies.", "The states at the Fermi level are averaged over about 0.1 eV.", "A label such as O1 counts that element's sites, in the structure's order.", "The formation energy is relative to fcc Cu, Mn's fitted energy, fcc Ac and O₂'s fitted energy.", "Our list of phases has no other structure of this formula, so none was compared.", "r²SCAN binds monovalent Cu in oxides too weakly against divalent Cu and the metal, by about 0.1 eV for each Cu atom in our test against measurement. So it makes Cu₂O unstable against CuO and Cu, though the real one is stable.", "Actinium has no stable isotope, so this crystal is radioactive.", "r²SCAN+U can choose the wrong magnetic order, or give one to a crystal that really has none."], "caution": "Some of these results are doubtful; see the notes after them.", "structure": {"cell": {"a": 9.563, "b": 5.6, "c": 5.637, "beta": 126.01}, "sites": [["Cu", "2a", 0, 0, 0], ["Mn", "2d", 0, 0.5, 0.5], ["Ac", "4i", 0.25, 0, 0.7505], ["O", "4i", 0.253, 0, 0.2186], ["O", "8j", 0.0168, 0.2583, 0.276]], "relaxed_in": "r²SCAN+U (U = 1.7 eV on Mn)", "before_relaxation": {"source": "a calculated one from the Alexandria database", "space_group": "C2/m", "cell": {"a": 9.687, "b": 5.622, "c": 5.69, "beta": 125.78}, "sites": [["Cu", "2a", 0, 0, 0], ["Mn", "2d", 0, 0.5, 0.5], ["Ac", "4i", 0.25, 0, 0.7489], ["O", "4i", 0.2537, 0, 0.2054], ["O", "8j", 0.025, 0.2565, 0.2832]]}}, "values": {"formation_energy_eV_per_atom": -2.718, "energy_above_hull_meV_per_atom": 0, "band_gap_eV": 0.0, "states_at_fermi_level_per_eV_per_atom": 0.11, "unenhanced_sommerfeld_coefficient_mJ_per_K2_per_mol_of_atoms": 0.26, "density_g_per_cm3": 9.09, "volume_Å3_per_atom": 12.21, "magnetic_order": "antiferromagnetic", "kind_of_order_is_decided_in_this_method": true, "net_moment_μB_per_formula_unit": 0.0, "formation_energy_with_spin_orbit_eV_per_atom": -2.713, "band_gap_with_spin_orbit_eV": 0.0, "states_at_fermi_level_with_spin_orbit_per_eV_per_atom": 0.11, "dimensions_of_bonding": 3, "is_polar": false, "nearest_neighbours_Å": {"Mn–O": 1.92, "Cu–O": 1.97, "Ac–O": 2.62}, "neighbours": {"Cu": "6 O (2 at 1.97 and 4 at 2.06 Å) [CuO₆ octahedron]", "Mn": "6 O at 1.92 Å [MnO₆ octahedron]", "Ac": "12 O at 2.62 to 3.02 Å [AcO₁₂ cuboctahedron]", "O1": "1 Mn at 1.92 Å, 1 Cu at 1.97 Å (Mn–O–Cu 169°) and 4 Ac (1 at 2.62, 2 at 2.81 and 1 at 3.02 Å)", "O2": "1 Mn at 1.92 Å, 1 Cu at 2.06 Å (Mn–O–Cu 173°) and 4 Ac at 2.68 to 2.87 Å"}, "shortest_distances_of_other_pairs_Å": {"Mn–Ac": 3.4, "Cu–Ac": 3.4, "Ac–Ac": 3.87, "Cu–Mn": 3.87}, "lowest_mixture_of_other_formulas": [{"formula": "Ac3Cu2MnO9", "space_group": "P-3m1", "share_of_atoms": 0.5, "formation_energy_eV_per_atom": -2.608, "structure_is_from": "Alexandria"}, {"formula": "Ac3CuMn2O9", "space_group": "P-3m1", "share_of_atoms": 0.5, "formation_energy_eV_per_atom": -2.826, "structure_is_from": "Alexandria"}], "energy_above_that_mixture_meV_per_atom": -1}, "notes_on_the_results": {"notes": ["Through its 6 O, Cu shares faces with 8 Ac, and corners with 6 Mn. Through its 6 O, Mn shares faces with 8 Ac, and corners with 6 Cu. Through its 12 O, Ac shares faces with 4 Cu, 4 Mn and 6 Ac, and corners with 12 Ac.", "The relaxed crystal is itself among the listed phases, one from Alexandria.", "Occupations of the d shells' natural orbitals, out of 1 for each spin, with U = 1.7 eV on Mn: Mn, majority 0.99 × 3, 0.59, 0.53 and minority 0.30, 0.28, 0.12 × 2, 0.11.", "The electrons with a U may settle in several states, and this is the lowest that a search found in this cell.", "Its electrons could fill whole bands, but these overlap the next by at least 1.03 eV.", "The crystal comes out as a metal with its U, which suits insulators: a U favours moments, and an order of charges or orbitals that would open a gap can be missed."]}, "run_times": {"relaxation_and_ground_state": ["The learned potential PET-OMat, first guess at the structure, which DFT may not use (10 atoms): 9 s on 4 vCPUs (AMD EPYC).", "r²SCAN+U single point, 22 runs: from 11 s (10 atoms, 144 k-points, light settings) to 87 s (20 atoms, 24 k-points, spin-polarised, light settings) on 4 vCPUs, summing to 14 min.", "r²SCAN+U single point, 12 runs (spin-polarised): from 15 s (20 atoms, 64 k-points, light settings) to 49 s (20 atoms, 80 k-points, light settings) on 16 vCPUs, summing to 7.3 min.", "r²SCAN+U search for the lowest filling of the orbitals, 2 runs (spin-polarised, light settings): 18 s (10 atoms, 3×3×3 k-mesh) and 29 s (20 atoms, 12 k-points) on 4 vCPUs (AMD EPYC).", "r²SCAN+U relaxation, 3 runs (spin-polarised): from 2.1 min (10 atoms, 300 k-points, 11 steps) to 3.9 min (20 atoms, 150 k-points, 9 steps) on 16 vCPUs, summing to 9.4 min.", "r²SCAN+U single point with band energies (20 atoms, 378 k-points, bands at 272 k-points, spin-polarised): 2.8 min on 16 vCPUs (Intel Xeon).", "r²SCAN+U single point with density of states (20 atoms, 80 k-points, 640-point k-mesh for the density of states, spin-polarised): 60 s on 16 vCPUs (Intel Xeon).", "r²SCAN+U+SOC single point with density of states (20 atoms, 80 k-points, 640-point k-mesh for the density of states): 7.6 min on 16 vCPUs (AMD EPYC).", "Together these used 8.5 vCPU-hours."]}}